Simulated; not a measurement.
{"formula": "SrCuZn2Ga", "space_group": "Imm2", "property": "Bader charges", "method": {"name": "r²SCAN, with Bader's analysis of the density", "program": "our DFT code", "known_error": "In our tests on over 100 crystals, our DFT code's and VASP's mean charges of an element differed by 0.01 e in the median, and by about 0.3 e at most, in perchlorates, where our DFT code's match a calculation with all the electrons."}, "notes": ["Sites are numbered by element in the order of the structure's list, and are given only where an element's atoms differ by 0.05 e or more.", "A Bader charge is not an oxidation state: in a salt it's usually smaller, and in an alloy it also counts how the atoms share the space.", "Our own script averages the atoms' charges, and gives any maximum of the density on a bond between two like atoms of a non-metal or metalloid to those atoms.", "Electrons between the atoms, as in an electride, count as an atom's unless the density has a maximum there."], "structure": {"cell": {"a": 4.288, "b": 4.296, "c": 10.532}, "sites": [["Sr", "2a", 0, 0, 0], ["Cu", "2a", 0, 0, 0.3748], ["Zn", "2a", 0, 0, 0.6157], ["Zn", "2b", 0, 0.5, 0.2538], ["Ga", "2b", 0, 0.5, 0.756]], "relaxed_in": "r²SCAN", "starting_structure": "a calculated one from the Alexandria database"}, "values": {"mean_charges_e": {"Sr": 1.37, "Cu": -0.58, "Zn": -0.27, "Ga": -0.26}, "charges_of_unlike_sites_e": {"Zn1": -0.4, "Zn2": -0.14}, "mean_basin_volumes_Å3": {"Sr": 18.8, "Cu": 19.1, "Zn": 19.3, "Ga": 20.5}}, "ground_state": {"method": "r²SCAN", "program": "our DFT code", "energy_above_hull_meV_per_atom": 67, "magnetic_order": "none"}, "run_times": {"this_property": ["Our DFT code, r²SCAN single point with Bader charges (5 atoms, 864 k-points): 41 s on 4 vCPUs (AMD EPYC)."]}}